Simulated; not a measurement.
{"property": "adsorption energy", "adsorbate": "SiH3(NSi2H6)", "adsorbate_name": "trisilylamine", "adsorbate_formula": "H9NSi3", "surface": "bare monoclinic ZrO₂(-111)", "series": ["Adsorption of the monoaminosilanes on bare monoclinic ZrO₂(-111), changing the amino group", "Adsorption of SiH3(NSi2H6) on bare oxides, changing the oxide", "Adsorption of SiH3(NSi2H6) on monoclinic ZrO₂(-111), changing how the surface is ended"], "definition": "The energy of the slab with one adsorbate, less those of the relaxed clean slab and the free adsorbate, so that a negative one means binding. It has no zero-point, thermal or spin–orbit term.", "method": "Plane-wave PAW DFT, with a dipole correction and Gaussian smearing of 0.01 eV, extrapolated to none. r²SCAN+rVV10 relaxed the slabs at a cutoff of 570 eV with the Γ point. rev-vdW-DF2, RPBE-D3, HSE06-D3 and ωB97M-V are self-consistent single points on those structures, at 510 eV (570 for ωB97M-V). D3 is the dftd3 library's, with zero damping for RPBE and Becke–Johnson damping for HSE06. The free adsorbate is in a box, at Γ, relaxed from a conformer that the learned potential OrbMol chose. The DFT code's cutoffs are the middle of a smooth edge, and its single points have its search for lower electronic states. The slab's runs have no spin, and that with the adsorbate was tested for a magnetic state.", "slab": "The slab was cut from the bulk crystal, with 3 trilayers, of which the lowest is held. Its back is bare and relaxed. Its cell has 72 O and 36 Zr, and one adsorbate on one side, which is 0.75 per nm².", "search": "The learned potential PET-MAD with D3 and another learned potential proposed poses from 240 starts and 48 further moves. DFT took a few steps in 11 trials, and went on to relax 6. The search was for the whole molecule, and didn't look for its reactions, whose products may lie much lower. Starts were put in contact, so a barrier may lie between the gas and a structure here.", "known_errors": "Against 25 measured energies of small molecules on bare MgO, TiO₂ and ZnO, r²SCAN+rVV10 passed our check. It missed them by 0.12 eV on average (20% of their mean), always binding too strongly, and changes between like cases by 0.08 eV (23%). The other methods' errors in the energies were 9% in rev-vdW-DF2, 17% in RPBE-D3, 24% in HSE06-D3 and 19% in ωB97M-V. None of those adsorbates had Si, so this case counts as unchecked. In 76 adsorptions of molecules on silicon and, less often, its oxide and nitride, mostly weak ones, the mean differences from our values corrected to CCSD(T) were 8% (0.05 eV) for r²SCAN+rVV10, 10% for rev-vdW-DF2, 12% for ωB97M-V, 15% for RPBE-D3 and 17% for HSE06-D3. In 70 random cases, two searches that were at least as thorough as this one differed by over 0.05 eV in five (by up to 1.2 eV, or about 50%), and in a sixth only one of them found a minimum with the molecule whole. So a lower structure is missed in a few per cent or more. In 25 cases, 1.3 to 2 times the area moved the energy by 0.02 eV on average (1%), and 0.19 at most. In 27 cases on nine crystalline faces, a slab half as thick again moved it by 0.01 eV on average (1%) and 0.08 at most, but on rutile TiO₂(110) the thickness moved it by up to 0.3 eV (12%).", "adsorption_energy_eV": {"r²SCAN+rVV10": -1.6, "rev-vdW-DF2": -1.26, "RPBE-D3": -1.14, "HSE06-D3": -2.0, "ωB97M-V": -1.72}, "agreement": "The 5 functionals agree on the sign. They span 0.86 eV, or 54% of r²SCAN+rVV10's value.", "lower_product_from_another_start": {"about": "So in r²SCAN+rVV10 the whole adsorbate is at best metastable. The barrier to this wasn't calculated and may be high, and other products may lie lower.", "binding": "It is split into SiH3 (bonded to the surface's O) and H6NSi2 (bonded to the surface's Zr). Within the adsorbate 1 Si–N bond opened.", "energy_from_the_same_zero_eV": {"r²SCAN+rVV10": -2.47, "rev-vdW-DF2": -2.11, "RPBE-D3": -2.08, "HSE06-D3": -2.81, "ωB97M-V": -2.64}}, "log10_of_the_desorption_rate_per_s": {"about": "Only an estimate, which takes the binding energy for the barrier. Its prefactor of 1e16 per second is assumed, and could be off by two or three powers of ten. Each 0.1 eV of error in the energy is about another, and r²SCAN+rVV10 mostly binds too strongly, so the true rate is probably higher, and may lie outside the range. A reaction may come first.", "150 °C": {"r²SCAN+rVV10": -3, "range_over_the_functionals": [-8, 2]}, "300 °C": {"r²SCAN+rVV10": 2, "range_over_the_functionals": [-2, 6]}}, "in_r²SCAN+rVV10": {"geometry": {"about": "A bond here is a distance within 0.4 Å of the sum of two covalent radii, or 0.3 Å with H.", "binding": "Its N is bonded to 1 Zr of the surface; 1 of its Si is bonded to 1 O of the surface; 1 of its H is bonded to 1 Zr of the surface.", "bonds_to_the_surface": {"adsorbate N (which had bonds to 3 Si) to surface Zr (which had bonds to 6 O)": {"ang": [2.37], "bond_index_ICOBI": [0.4]}, "adsorbate Si (which had bonds to 3 H and 1 N) to surface O (which had bonds to 2 Zr)": {"ang": [1.72], "bond_index_ICOBI": [0.6]}, "adsorbate H (which had bonds to 1 Si) to surface Zr (which had bonds to 6 O)": {"ang": [2.16], "bond_index_ICOBI": [0.21]}}, "height_of_its_lowest_Si_over_the_outermost_O_ang": 1.2, "its_most_changed_bonds_free_and_adsorbed_ang": {"Si–N": [[1.733, 1.933], [1.733, 1.759], [1.733, 1.758]], "Si–H": [[1.484, 1.581], [1.484, 1.523], [1.485, 1.506], [1.484, 1.48]]}, "angles_free_and_adsorbed_deg": {"at its bonded N": [[120.0, 120.0, 120.0], [107.8, 113.5, 115.5]]}, "largest_move_in_the_slab_but_for_H_ang": {"O": 0.22}, "shortest_distance_to_its_periodic_images_ang": 7.13}, "parts_of_the_energy_eV": {"straining_the_slab": 0.96, "straining_the_adsorbate": 2.25, "joining_the_two_in_those_shapes": -4.81}, "rVV10's_term_within_the_whole_eV": -0.56, "bader_charges_e": {"net_on_the_adsorbate's_atoms": 0.16, "at_its_closest_bonds_before_and_after": {"adsorbate N (which had bonds to 3 Si)": [-2.41, -2.32], "adsorbate Si (which had bonds to 3 H and 1 N)": [2.91, 3.0], "surface O (which had bonds to 2 Zr)": [-1.21, -1.48], "adsorbate H (which had bonds to 1 Si)": [-0.7, -0.7]}}, "dipole_of_the_free_adsorbate_debye": 0.01, "shift_of_the_vacuum_level_on_adsorption_eV": 0.22, "other_relaxed_structures": [{"binding": "1 of its Si is bonded to 1 O of the surface; its N is bonded to 1 Zr of the surface; 2 of its H are each bonded to 1 Zr of the surface.", "closest_bonds": ["adsorbate Si (which had bonds to 3 H and 1 N) to surface O (which had bonds to 2 Zr), 1.73 Å", "adsorbate N (which had bonds to 3 Si) to surface Zr (which had bonds to 6 O), 2.45 Å"], "energy_from_the_same_zero_eV": -1.6}, {"binding": "1 of its Si is bonded to 1 O of the surface; 3 of its H are each bonded to 1 Zr of the surface.", "closest_bonds": ["adsorbate Si (which had bonds to 3 H and 1 N) to surface O (which had bonds to 2 Zr), 1.73 Å", "adsorbate H (which had bonds to 1 Si) to surface Zr (which had bonds to 6 O), 2.16 Å"], "energy_from_the_same_zero_eV": -1.48}], "structure": {"about": "In Å, from the slab's nearest atom, with z along the outward normal.", "cell_ang": [[11.97, 0.0, 0.0], [-4.981, 11.115, 0.0], [0.0, 0.0, 30.0]], "adsorbate": ["Si -2.26 -0.14 2.38", "H -3.72 -0.30 2.13", "H -2.08 0.17 3.82", "H -1.55 -1.39 2.04", "Si 0.29 1.21 1.18", "N -1.63 1.19 1.42", "Si -2.11 2.78 2.01", "H 0.88 0.48 2.34", "H 1.58 1.65 0.38", "H 0.25 2.65 1.67", "H -1.54 3.01 3.36", "H -1.59 3.93 1.20", "H -3.58 2.87 2.09"], "nearest_atoms_of_the_slab": ["O 0.00 0.00 0.00", "Zr 1.52 2.93 -1.36", "Zr -1.84 0.79 -0.91", "Zr -1.67 4.23 -1.16", "O 3.52 2.58 -0.66", "O 1.95 0.96 -1.99", "O -2.92 2.67 -0.58", "O -0.49 2.40 -1.04", "O -2.92 -1.12 -0.54", "O -2.27 6.32 -0.55", "O 2.79 -1.05 -0.49", "Zr 4.00 0.52 -1.18", "O 0.37 4.75 -1.09", "O -5.83 3.61 -0.04", "Zr 0.98 -0.99 -1.55", "O -0.27 -2.59 -1.07", "Zr -2.32 -3.18 -1.17", "Zr -4.82 -0.74 -1.45", "Zr -4.78 2.78 -1.49", "O -3.70 4.70 -1.97"]}}, "orbital_levels_from_the_vacuum_eV": {"about": "A thin slab's edges differ from a thick crystal's, and may be those of either face. An empty level within 1.2 eV of the vacuum is left out.", "r²SCAN+rVV10": {"clean_slab_over_the_whole_zone": {"highest_filled": -6.85, "lowest_empty": -2.74}, "free_adsorbate": {"highest_filled": -6.68}, "with_the_adsorbate_on_the_mesh": {"highest_filled": -6.56, "lowest_empty": -2.93, "shares_of_those_on_the_adsorbate": [0.74, 0.0]}}, "HSE06": {"clean_slab_over_the_whole_zone": {"highest_filled": -7.54, "lowest_empty": -2.34}, "free_adsorbate": {"highest_filled": -7.3}, "with_the_adsorbate_on_the_mesh": {"highest_filled": -7.07, "lowest_empty": -2.53, "shares_of_those_on_the_adsorbate": [0.77, 0.0]}}}, "runs_below": "They are those on the slab with its adsorbate, and any that ran out of memory. The references' had like inputs, and are left out with their warnings. The first steps were stopped after six on purpose, which the DFT code can call a failure.", "run_times": ["relaxations with a learned potential, and not DFT (121 atoms): 34 s on one shared H100.", "search for poses with the learned potential PET-MAD-S 1.6.0 and D3 (121 atoms): 1,468 s on 16 vCPUs (AMD EPYC).", "r²SCAN+rVV10 first steps from several poses in the DFT code, 4 runs (121 atoms): 145 to 447 s each on 8 vCPUs (AMD EPYC).", "r²SCAN+rVV10 relaxation, 4 runs (121 atoms): 115 to 212 s each on 8 vCPUs (AMD EPYC).", "run in the DFT code that needed more memory, 3 runs: 183 to 247 s each on 8 vCPUs (AMD EPYC).", "r²SCAN+rVV10 single point, 3 runs (121 atoms): 150 to 198 s each on 16 vCPUs (AMD EPYC, Intel Xeon).", "r²SCAN+rVV10 single point (121 atoms): 295 s on 8 vCPUs (AMD EPYC).", "rev-vdW-DF2 and RPBE single points, 2 runs (121 atoms): 61 to 70 s each on 8 vCPUs (AMD EPYC).", "HSE06 single point, 2 runs (121 atoms): 20 to 26 s each on one H200.", "ωB97M-V single point, 2 runs (121 atoms): 33 to 41 s each on one H200."]}